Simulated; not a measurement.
{"formula": "MgNi8", "space_group": "I4/mmm", "property": "plasma frequency and Fermi velocity", "method": {"name": "r²SCAN", "program": "The DFT code and BoltzTraP2 26.3.1", "known_error": "In our tests on 28 metals, its plasma frequencies missed the measured ones by 13% in the median and were mostly too high, most of all in the magnets Fe and FeSn, at 1.7 and 2.6 times the measured."}, "notes": ["BoltzTraP2 interpolated the bands from 210 irreducible k-points. The sums over the Fermi surface are at 300 K, without spin–orbit coupling. The plasma frequency is Drude's, unscreened. All electrons are taken to have one mean free path λ, which isn't calculated. Correlations that make electrons heavier are left out.", "These are the figures of the magnetic order that is given, and can change much with that order.", "The remaining notes are on the crystal's structure and ground state.", "r²SCAN can give a metal moments that are too large, or that the real one lacks, and can choose the wrong order."], "values": {"plasma_frequency_eV": 5.11, "rms_fermi_velocity_1e5_m_per_s": 3.24, "resistivity_times_mean_free_path_1e-16_ohm_m2": 8.76, "lowest_plasma_frequency_eV": 5.0, "highest_plasma_frequency_eV": 5.16, "resistivity_times_mean_free_path_along_best_axis_1e-16_ohm_m2": 8.67, "resistivity_times_mean_free_path_along_worst_axis_1e-16_ohm_m2": 8.96, "spin_polarisation_of_current_percent": 64}, "structure": {"cell": {"a": 7.508, "c": 3.527}, "sites": [["Mg", "2a", 0, 0, 0], ["Ni", "8h", 0.3272, 0.3272, 0], ["Ni", "8i", 0.3378, 0, 0]], "relaxed_in": "r²SCAN", "starting_structure": "a calculated one from the Alexandria database"}, "ground_state": {"method": "r²SCAN", "program": "dft", "energy_above_hull_meV_per_atom": 60, "magnetic_order": "ferromagnetic"}, "notes_on_the_results": {"notes": ["The plasma frequency is 5.16 eV in the ab plane and 5.00 along c, with a root mean square of 5.11.", "The resistivity times λ is 8.67 × 10⁻¹⁶ Ω m² in the ab plane and 8.96 along c, with a harmonic mean of 8.76.", "The mean plasma frequency is 4.62 eV for the majority spin and 2.17 eV for the minority spin, which add in squares. In these sums the two spins have 0.16 and 0.89 states per eV and atom, with root-mean-square velocities of 7.46 and 1.50 × 10⁵ m/s. With one relaxation time, the current's spin polarisation is 64%, in favour of the majority spin."]}, "run_times": {"this_property": ["r²SCAN single point with band energies, 3 runs (9 atoms, 1,029 k-points, spin-polarised): from 13 s (bands at 110 k-points) to 25 s (bands at 320 k-points) on 16 vCPUs (AMD EPYC), summing to 63 s.", "BoltzTraP2, band interpolation and Boltzmann transport, 2 runs (9 atoms, 17 bands): 33 s (110 irreducible k-points) and 35 s (210 irreducible k-points) on 4 vCPUs (AMD EPYC).", "Together these used 21 vCPU-minutes."]}}